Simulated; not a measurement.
{"material": "Pm-3m HoMg(100) on Im-3m Ir₃Ge₇(100)", "family": "joints between two conductors", "design": {"substrate": "Ir3Ge7", "film": "HoMg", "fit": 1}, "method": "One abrupt interface between two stoichiometric slabs in vacuum, at 0 K, with the film strained to the substrate. Each crystal was relaxed beforehand in r²SCAN+rVV10 in VASP. The learned potential PET-MAD ranked its faces and endings, and with D3 chose the arrangement, and but for a ferromagnet set the film's thinning and inner displacements and each slab's far face, which DFT holds as they are. r²SCAN+rVV10 in our DFT code (PAW, 480 eV, dipole correction) relaxed up to 6 Å on each side of the interface, and the same atoms of each slab alone, for up to three pairs of endings. The values are those of the pair with the highest work of separation less what its two cuts cost in the potential.", "check_against_measurements": {"summary": "The works were compared with published values for 30 pairs. The 6 pairs of solid elements, whose values rest on estimated surface energies, were 0.27 J/m² off (root mean square), but the 24 of a metal on a carbide, nitride or boride, mostly measured as liquid drops and then raised by 28% (the median by which the solid metals' calculated surface energies exceed their liquids' measured surface tensions), were 1.3 J/m² too high on average, and their differences hardly beat predicting none (1.15 against 1.26 J/m²). The work functions of 41 faces, nearly all of elements, were 0.31 eV off, and 0.11 eV too low on average. Works between other compounds, and the distance, are unchecked. About a fifth of the library was added after this comparison: most of its magnets, ordered alloys and semimetals, every crystal of over 24 atoms, and those with Pr, Nd or a noble gas.", "properties": {"work of separation": {"bar": "missed, with an error in a change of 1.18 J/m², against a bar of 0.45 and 1.44 for predicting no change", "least_change_taken_as_resolved": "1.45 J/m²"}, "contact potential": {"bar": "missed, with an error in a change of 0.41 eV, against a bar of 0.30 and 0.82 for predicting no change", "least_change_taken_as_resolved": "0.45 eV"}}}, "known_limit": "Where our DFT code holds a lanthanide's 4f shell in the core, it uses pslibrary's PAW files with an added f projector. That projector was set by agreement with VASP, so a repeat in VASP isn't wholly independent. Where a line on other endings gives only their values, their warnings weren't printed. Such an ending may have a field, charge in its bands, next to no gap or rearranged atoms, as about half of those in a test of junctions did.", "warnings": ["The 4f electrons of Ho are held in the core, as for a trivalent atom.", "Nothing tests whether the two crystals would react, or whether this interface could be grown. Other faces, endings or oxygen contents can give very different values."], "caution": "Some of these results are doubtful; see the notes after them.", "substrate": {"formula": "Ir3Ge7", "space_group": "Im-3m", "lattice_lengths_A": [8.674, 8.674, 8.674], "face": "(100)", "cells_in_the_ending": 1, "outer_planes_before_relaxing": "Ge, IrGe₄ at 0.7 Å, Ir₄Ge₄ at 2.2 Å", "bare_work_function_eV": 4.57}, "film": {"formula": "HoMg", "space_group": "Pm-3m", "lattice_lengths_A": [3.764, 3.764, 3.764], "face": "(100)", "cells_in_the_ending": 1, "outer_planes_before_relaxing": "Ho, Mg at 1.9 Å", "bare_work_function_eV": 3.04}, "fit": "5 cells of HoMg(100) on 1 of Ir₃Ge₇(100), with [02-1] along [001], in 75.2 Å² and 100 atoms; the film is strained by +3.1% and +3.1% in the plane and −3.4% along its normal", "values": {"work_of_separation_J_per_m2": 3.27, "shortest_distance_across_A": 2.6, "contact_potential_eV": -1.53}, "standard_errors": {"work_of_separation_J_per_m2": 0.06, "contact_potential_eV": 0.06, "shortest_distance_across_A": 0.14}, "definitions": {"work_of_separation_J_per_m2": "The energy to part the interface into two relaxed slabs, with the film still strained.", "shortest_distance_across_A": "The shortest distance between an atom of the substrate and one of the film.", "contact_potential_eV": "The film's work function less the substrate's, on the bare faces that join.", "standard_errors": "Rough allowances for tied endings, a field in a slab or charge in r²SCAN's bands. They aren't statistical, and leave out the method's own error."}, "search": ["the learned potential PET-MAD, with D3's dispersion, relaxed 48 placings of 6 pairs of endings, and has a work of separation of 3.20 J/m² for this one", "Ir₃Ge₇ ends, before relaxing and in one cell of its face, in Ge, IrGe₄ at 0.7 Å, Ir₄Ge₄ at 2.2 Å", "HoMg ends, before relaxing and in one cell of its face, in Ho, Mg at 1.9 Å", "the potential has no spin, and was given Y in place of Ho"], "other_endings": ["in the same DFT with Ir₃Ge₇ ending in IrGe₄, Ir₄Ge₄ at 1.5 Å, IrGe₄ at 2.9 Å, which ranks 0.05 J/m² behind: contact potential −1.65 eV and work of separation 3.32 J/m²", "in the same DFT with Ir₃Ge₇ ending in Ge₂, IrGe₄ at 0.7 Å, Ir₄Ge₄ at 2.2 Å, which ranks 0.09 J/m² behind: contact potential −1.45 eV and work of separation 3.16 J/m²", "another pair of endings ties with the first, in this ranking or in the potential's alone, so its values could have come first"], "bonding": "shortest distance across 2.60 Å (Mg–Ge, the film's atom first); contacts within 1.17 times their covalent radii and 0.7 Å of both atoms' shortest: Mg–Ge 1.3 per nm² at 2.60 Å, Ho–Ge 22.6 per nm² at 2.77–3.50 Å, Ho–Ir 6.6 per nm² at 2.87–3.46 Å", "structure": {"cell_A": [[8.674, 0.0, 0.0], [0.0, 8.674, 0.0], [0.0, 0.0, 40.32]], "symbols": "Ge Ge Ge Ge Ge Ir Ir Ir Ir Ir Ge Ge Ge Ge Ir Ge Ge Ge Ge Ge Ge Ge Ge Ge Ge Ir Ir Ir Ir Ir Ge Ge Ge Ge Ir Ge Ge Ge Ge Ge Ge Ge Ge Ge Ge Ir Ir Ir Ir Ir Ge Ge Ge Ge Ir Ge Ge Ge Ge Ge Mg Ho Mg Ho Mg Ho Mg Ho Mg Ho Mg Ho Mg Ho Mg Ho Mg Ho Mg Ho Mg Ho Mg Ho Mg Ho Mg Ho Mg Ho Mg Ho Mg Ho Mg Ho Mg Ho Mg Ho", "substrate_atoms": 60, "positions_from_the_learned_potential_A": [[8.18, 4.31, 6.56], [1.31, 7.27, 7.38], [7.23, 1.35, 7.37], [7.21, 7.25, 7.38], [1.31, 1.34, 7.37], [4.13, 4.26, 7.84], [8.57, 2.92, 8.94], [8.58, 5.71, 8.94], [5.67, 8.64, 8.92], [2.88, 8.64, 8.94], [4.23, 1.9, 8.14], [4.23, 6.63, 8.35], [1.76, 4.3, 7.8], [6.48, 4.3, 8.62], [4.41, 4.36, 10.35], [7.15, 1.43, 10.28], [1.42, 7.15, 10.26], [1.43, 1.48, 10.25], [7.17, 7.21, 10.29], [4.29, 8.67, 11.01], [0.02, 4.32, 11.01], [5.77, 2.9, 11.74], [2.92, 5.75, 11.7], [2.93, 2.92, 11.68], [5.78, 5.78, 11.75], [8.67, 8.67, 11.8], [4.34, 7.29, 13.18], [4.34, 1.39, 13.18], [1.39, 4.34, 13.18], [7.29, 4.34, 13.18], [0.0, 6.51, 13.18], [0.0, 2.17, 13.18], [6.51, 0.0, 13.18], [2.17, 0.0, 13.18], [0.0, 0.0, 14.58], [2.92, 5.75, 14.65], [5.77, 2.91, 14.66], [5.76, 5.74, 14.64], [2.95, 2.96, 14.63], [0.01, 4.31, 15.36], [4.34, 0.0, 15.31], [1.47, 7.21, 16.03], [7.19, 1.44, 16.06], [7.22, 7.19, 16.02], [1.46, 1.52, 15.98], [4.36, 4.34, 16.31], [8.6, 2.94, 17.47], [0.03, 5.73, 17.41], [5.72, 8.6, 17.39], [2.94, 0.03, 17.39], [4.35, 2.18, 17.7], [4.29, 6.53, 17.62], [2.13, 4.3, 17.9], [6.5, 4.41, 17.72], [4.37, 4.51, 19.17], [6.86, 1.43, 18.95], [1.52, 7.25, 18.88], [1.06, 1.04, 18.59], [7.43, 7.32, 18.84], [0.79, 2.88, 20.13], [4.31, 4.53, 33.76], [5.17, 7.13, 31.87], [4.31, 4.53, 30.01], [5.17, 7.13, 28.19], [4.31, 4.53, 26.37], [5.18, 7.12, 24.47], [4.42, 4.51, 22.5], [5.01, 7.1, 20.41], [6.04, 1.06, 33.76], [6.91, 3.66, 31.87], [6.04, 1.06, 30.01], [6.91, 3.66, 28.19], [6.04, 1.06, 26.37], [6.88, 3.64, 24.54], [5.94, 1.09, 22.67], [6.86, 3.81, 20.55], [0.84, 2.79, 33.76], [1.7, 5.4, 31.87], [0.84, 2.8, 30.01], [1.7, 5.4, 28.19], [0.84, 2.8, 26.37], [1.75, 5.43, 24.52], [0.82, 2.8, 22.79], [1.92, 5.31, 20.82], [2.57, 8.0, 33.76], [3.44, 1.93, 31.87], [2.57, 8.0, 30.01], [3.44, 1.93, 28.19], [2.57, 8.0, 26.37], [3.43, 1.97, 24.5], [2.66, 8.06, 22.69], [3.51, 2.0, 20.48], [7.78, 6.26, 33.76], [8.64, 0.19, 31.87], [7.78, 6.27, 30.01], [8.64, 0.2, 28.19], [7.78, 6.27, 26.37], [8.63, 0.17, 24.59], [7.74, 6.16, 22.74], [8.6, 0.12, 21.08]], "relaxed_positions_A": [[8.18, 4.31, 6.56], [1.31, 7.27, 7.38], [7.23, 1.35, 7.37], [7.21, 7.25, 7.38], [1.31, 1.34, 7.37], [4.13, 4.26, 7.84], [8.57, 2.92, 8.94], [8.58, 5.71, 8.94], [5.67, 8.64, 8.92], [2.88, 8.64, 8.94], [4.23, 1.9, 8.14], [4.23, 6.63, 8.35], [1.76, 4.3, 7.8], [6.48, 4.3, 8.62], [4.41, 4.36, 10.35], [7.15, 1.43, 10.28], [1.42, 7.15, 10.26], [1.43, 1.48, 10.25], [7.17, 7.21, 10.29], [4.29, 8.67, 11.01], [0.02, 4.32, 11.01], [5.77, 2.9, 11.74], [2.92, 5.75, 11.7], [2.93, 2.92, 11.68], [5.78, 5.78, 11.75], [8.67, 8.67, 11.8], [4.34, 7.29, 13.18], [4.34, 1.39, 13.18], [1.39, 4.34, 13.18], [7.29, 4.34, 13.18], [0.0, 6.51, 13.18], [0.0, 2.17, 13.18], [6.51, 0.0, 13.18], [2.17, 0.0, 13.18], [0.01, 0.0, 14.57], [2.92, 5.76, 14.64], [5.78, 2.9, 14.67], [5.76, 5.75, 14.66], [2.95, 2.96, 14.63], [-0.0, 4.33, 15.35], [4.34, -0.0, 15.32], [1.48, 7.21, 16.03], [7.21, 1.42, 16.1], [7.22, 7.21, 16.03], [1.45, 1.52, 15.98], [4.34, 4.34, 16.32], [8.61, 2.93, 17.49], [0.03, 5.74, 17.41], [5.72, 8.6, 17.43], [2.94, 0.03, 17.41], [4.3, 2.17, 17.67], [4.27, 6.53, 17.64], [2.13, 4.34, 17.76], [6.49, 4.41, 17.71], [4.28, 4.47, 19.17], [6.62, 1.58, 19.01], [1.38, 7.33, 18.92], [1.09, 1.08, 18.58], [7.31, 7.17, 18.86], [0.69, 2.79, 20.18], [4.24, 4.54, 33.55], [5.11, 7.15, 31.67], [4.24, 4.55, 29.8], [5.11, 7.15, 27.98], [4.24, 4.55, 26.16], [5.13, 7.14, 24.29], [4.34, 4.51, 22.5], [4.93, 7.09, 20.45], [5.98, 1.07, 33.55], [6.84, 3.68, 31.67], [5.98, 1.08, 29.8], [6.84, 3.68, 27.98], [5.98, 1.08, 26.16], [6.79, 3.67, 24.44], [5.91, 1.16, 22.6], [6.83, 3.92, 20.58], [0.77, 2.81, 33.55], [1.64, 5.41, 31.67], [0.77, 2.81, 29.8], [1.64, 5.41, 27.98], [0.77, 2.81, 26.16], [1.72, 5.44, 24.38], [0.71, 2.83, 22.78], [1.9, 5.23, 20.67], [2.51, 8.01, 33.55], [3.37, 1.94, 31.67], [2.51, 8.02, 29.8], [3.37, 1.94, 27.98], [2.51, 8.02, 26.16], [3.36, 1.98, 24.36], [2.52, 8.03, 22.62], [3.47, 2.05, 20.48], [7.71, 6.28, 33.55], [8.58, 0.21, 31.67], [7.71, 6.28, 29.8], [8.58, 0.21, 27.98], [7.71, 6.28, 26.16], [8.56, 0.18, 24.46], [7.74, 6.19, 22.69], [8.47, 0.12, 21.02]], "largest_force_eV_per_A": 0.059}, "notes_on_the_results": {"warnings": ["The interface has rearranged, moving an atom of Ge in Ir₃Ge₇ by 1.8 Å. The work includes that, and another search could end elsewhere."]}, "run_times": ["structure search with the learned potential PET-MAD and D3 (100 atoms): 329 s on 16 vCPUs (AMD EPYC).", "r²SCAN+rVV10 relaxation of a slab in our DFT code, 7 runs (40 to 100 atoms): 43 to 272 s each on 16 vCPUs (AMD EPYC, Intel Xeon).", "r²SCAN+rVV10 single point of a slab in our DFT code, 7 runs (40 to 100 atoms): 67 to 237 s each on 16 vCPUs (AMD EPYC, Intel Xeon)."]}